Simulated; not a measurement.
{"formula": "ZrRh3", "space_group": "Pm-3m", "property": "relaxed structure and ground state", "method": {"name": "PBEsol", "program": "dft", "in_general": "The crystal is relaxed with density functional theory in a plane-wave PAW code, using PBEsol, a GGA functional, with spin. DFT starts from a learned potential's guess (PET-MAD or PET-OMat) where that lies near the starting structure, and from the starting structure too where the guess goes far. A few collinear magnetic orders are tried wherever a moment survives, and the relaxation keeps the starting symmetry unless such an order lowers it. All this is at 0 K, for perfectly ordered crystals, without zero-point energy, spin–orbit coupling, a Hubbard U or long-range dispersion forces."}, "values": {"volume_Å3_per_atom": 14.88, "density_g_per_cm3": 11.16, "formation_energy_eV_per_atom": -0.698, "band_gap_eV": 0.0, "magnetic_order": "none"}, "structure": {"cell": {"a": 3.904}, "sites": [["Zr", "1a", 0, 0, 0], ["Rh", "3c", 0, 0.5, 0.5]], "relaxed_in": "PBEsol", "starting_structure": "a measured one from the Crystallography Open Database", "before_relaxation": {"space_group": "Pm-3m", "cell": {"a": 3.92}, "sites": [["Zr", "1a", 0, 0, 0], ["Rh", "3c", 0, 0.5, 0.5]]}}, "measured": ["Measured at an unlisted temperature: a = 3.920 Å (Institute of Physics Conference Series 37, 85, 1978; COD 1539035). The relaxed volume is 1.2% smaller."], "notes_on_the_results": {"notes": ["Relaxed ZrRh₃: space group Pm-3m, 4 atoms in the primitive cell, 14.88 Å³ per atom, 11.16 g/cm³", "Neighbours: Zr has 12 Rh at 2.76 Å [cuboctahedron]. Rh has 4 Zr at 2.76 Å and 8 Rh at 2.76 Å [cuboctahedron]. The shortest Zr–Zr distance is 3.90 Å.", "Formation energy: −0.698 eV per atom, from hcp Zr (space group P6_3/mmc) and fcc Rh (space group Fm-3m).", "Magnetism: no moments. No lower state came from starting with parallel or opposed spins.", "Band gap (PBEsol): none, so it is a metal. The density of states at the Fermi level, averaged over about 0.1 eV, is 0.88 per eV per atom."]}, "run_times": {"this_calculation": ["PBEsol single point, 11 runs: from 1 s (4 atoms, 9×9×9 k-mesh, light settings) to 14 s (8 atoms, 432 k-points, spin-polarised, light settings) on 4 vCPUs (AMD EPYC), summing to 46 s.", "PBEsol relaxation, 2 runs (4 atoms): 5 s (686 k-points, 5 steps) and 11 s (3,456 k-points, 4 steps) on 4 vCPUs (AMD EPYC).", "PBEsol single point with band energies (4 atoms, 686 k-points, bands at 140 k-points): 3 s on 4 vCPUs (AMD EPYC).", "Together these used 4.3 vCPU-minutes."]}}